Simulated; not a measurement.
{"formula": "Sr4Mg3Zn", "space_group": "P4/mmm", "property": "plasma frequency and Fermi velocity", "method": {"name": "r²SCAN", "program": "The DFT code and BoltzTraP2 26.3.1", "known_error": "In our tests on 28 metals, its plasma frequencies missed the measured ones by 13% in the median and were mostly too high, most of all in the magnets Fe and FeSn, at 1.7 and 2.6 times the measured."}, "notes": ["BoltzTraP2 interpolated the bands from 507 irreducible k-points. The sums over the Fermi surface are at 300 K, without spin–orbit coupling. The plasma frequency is Drude's, unscreened. All electrons are taken to have one mean free path λ, which isn't calculated. Correlations that make electrons heavier are left out."], "structure": {"cell": {"a": 4.052, "c": 17.006}, "sites": [["Sr", "2g", 0, 0, 0.1293], ["Sr", "2g", 0, 0, 0.3902], ["Mg", "1c", 0.5, 0.5, 0], ["Mg", "2h", 0.5, 0.5, 0.258], ["Zn", "1d", 0.5, 0.5, 0.5]], "relaxed_in": "r²SCAN", "starting_structure": "a calculated one from the Alexandria database"}, "values": {"plasma_frequency_eV": 4.15, "rms_fermi_velocity_1e5_m_per_s": 5.39, "resistivity_times_mean_free_path_1e-16_ohm_m2": 16.9, "lowest_plasma_frequency_eV": 4.15, "highest_plasma_frequency_eV": 4.16, "resistivity_times_mean_free_path_along_best_axis_1e-16_ohm_m2": 16.6, "resistivity_times_mean_free_path_along_worst_axis_1e-16_ohm_m2": 17.7}, "ground_state": {"method": "r²SCAN", "program": "dft", "energy_above_hull_meV_per_atom": 42, "magnetic_order": "none"}, "notes_on_the_results": {"notes": ["The plasma frequency is 4.15 eV in the ab plane and 4.16 along c, with a root mean square of 4.15. On their own k-mesh, these sums have 0.79 states per eV and atom at the Fermi level.", "The resistivity times λ is 16.6 × 10⁻¹⁶ Ω m² in the ab plane and 17.7 along c, with a harmonic mean of 16.9."]}, "run_times": {"this_property": ["r²SCAN single point with band energies (8 atoms, 196 k-points, bands at 40 k-points): 20 s on 4 vCPUs (AMD EPYC).", "r²SCAN single point with band energies, 6 runs (8 atoms, 196 k-points): from 8 s (bands at 90 k-points) to 16 s (bands at 507 k-points) on 16 vCPUs (AMD EPYC), summing to 69 s.", "BoltzTraP2, band interpolation and Boltzmann transport, 4 runs (8 atoms, 8 bands): from 7 s (40 irreducible k-points) to 8 s (507 irreducible k-points) on 4 vCPUs (AMD EPYC), summing to 30 s.", "Together these used 22 vCPU-minutes."]}}